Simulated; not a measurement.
{"material": "LaScO₃/KNbO₃ on KNbO₃(001)", "family": "junctions of perovskite oxides", "design": {"substrate": "KNbO3", "face": "001", "first": "LaScO3", "second": "KNbO3"}, "junction": "LaScO₃/KNbO₃ on KNbO₃(001)", "structure": "perovskite", "substrate": "KNbO₃", "face": "(001)", "method": {"program": "dft", "version": "0.2.0 for most permittivities and relaxations of superlattices", "settings": "PAW at 520 eV. Each layer is relaxed in r²SCAN as a strained bulk crystal. Its band edges are those of a dielectric-dependent hybrid, which is PBE0 with its share of exact exchange set once to the inverse of the layer's electronic permittivity in r²SCAN. r²SCAN adds the shifts from a finer k-mesh and from spin–orbit coupling. The potentials at the atoms of an r²SCAN superlattice line up the two layers, whose middles are held while the interfaces relax, and the barriers are the mean of its two interfaces'."}, "check_against_measurements": {"summary": "The barrier for holes was compared with five measured junctions (Schafranek et al., 2011; Treske et al., 2015; Baniecki et al., 2017; Kim et al., 2019; Hoffmann et al., 2026), which are too few for a verdict. Two of the five are photoemission values that their authors think 0.3 and 0.4 eV too small, and two more junctions were left out since laboratories disagree. Its mean error was 0.58 eV in a value, more than the measured values' mean size of 0.34 eV, and 0.43 eV in a change between two junctions, which beats predicting no change (0.73 eV) only through one of the five. Two barriers calculated as 1.1 eV were measured as 0.16 and 0.30 eV, and one calculated as −0.54 eV as 0.15 eV. HSE06, which hadn't been chosen beforehand, did better on the same five, with 0.37 eV in a value and 0.16 eV in a change. The barrier for electrons did worse than predicting no change, with a mean error of 1.2 eV on six junctions, whose values were derived from valence offsets and gaps, or from tunnelling fits that their authors call underestimates (Kim et al., 2017 and 2019; Cho et al., 2021). Alloys and the gaps are unchecked.", "properties": {"barrier for holes": {"bar": "missed, with too few cases, an error in a change of 0.43 eV, against a bar of 0.35 and 0.73 for predicting no change, and an error in a value of 0.58 eV, against a bar of 0.17", "least_change_taken_as_resolved": "0.75 eV"}}, "failed": {"barrier for electrons": "an error in a change of 0.83 eV, against a bar of 0.13 and 0.27 for predicting no change"}}, "warnings": "An alloy is one small ordered cell, the interfaces are undoped, and the atoms don't vibrate. Whether a layer could be grown, or would relax its strain, separate or take another structure, is untested. Each bulk layer keeps a centre of inversion, so a ferroelectric is calculated unpolarised. The superlattice's free planes can polarise. In five junctions with a titanate, barring their moves in the plane changed the r²SCAN line-up by up to 0.05 eV. Relaxed in the DFT code's r²SCAN, eleven alloys' lattice constants lay from 0.1% below to 0.8% above the interpolated ones, so an alloy's strains can be out by that much. Two B cations in equal amounts are in rock-salt order, whose gap may be far from a random alloy's. The layers share an AO plane at one interface and a BO₂ plane at the other, and the barriers are the mean of the two. Those planes leave no charge even where the cations' valences differ, so any electron gas is left out.", "definitions": "The barrier for electrons is the second layer's conduction edge less the first's, and that for holes is the first's valence edge less the second's. Of the four methods, the last is the result, and the only one that the check against measurements speaks of. The substrate only sets the lattice in the plane. Strain is positive under tension, against a lattice that in an alloy is interpolated linearly between calculated ones.", "barriers_from_the_first_layer_into_the_second_eV": {"r²SCAN": {"electrons": -2.664, "holes": 0.135}, "HSE06": {"electrons": -3.116, "holes": 0.133}, "dielectric-dependent hybrid": {"electrons": -3.159, "holes": -0.105}, "that hybrid with spin–orbit coupling": {"electrons": -3.205, "holes": -0.103}}, "calculated_alignment": "straddling (type I)", "layers": [{"material": "LaScO₃", "is_an_ordered_model_of_an_alloy": false, "strains_along_the_cell_vectors_in_the_plane_percent": [-1.41, -1.41], "principal_strains_in_the_plane_percent": [-1.41, -1.41], "strain_along_the_growth_percent": 1.09, "mean_bonds_A": {"Sc–O": 2.091}, "mean_B_O_B_angles_degrees": {"in the plane": 148.7, "across the plane": 149.5}, "electronic_permittivity_r2scan": 4.65, "share_of_exact_exchange": 0.215, "orbitals_of_the_edges_r2scan": {"valence": {"O 2p": 0.959, "La 5p": 0.011, "La 5d": 0.019, "La 4f": 0.006}, "conduction": {"O 2p": 0.025, "Sc 3d": 0.631, "La 5d": 0.106, "La 4f": 0.237}}, "gap_eV": {"r²SCAN": 4.476, "HSE06": 5.811, "dielectric-dependent hybrid": 6.198, "that hybrid with spin–orbit coupling": 6.197}, "structure_before_relaxing_A": {"symbols": ["O", "O", "O", "O", "O", "O", "O", "O", "O", "O", "O", "O", "Sc", "Sc", "Sc", "Sc", "La", "La", "La", "La"], "cell": [[5.652, 0.0, 0.0], [0.0, 5.652, 0.0], [0.0, 0.0, 8.176511]], "positions": [[1.2717, 1.5543, -0.20443], [4.0977, 1.2717, 0.20443], [1.5543, 4.3803, -0.20443], [4.3803, 4.0977, 0.20443], [0.282576, 0.0, 2.044128], [2.543424, 2.826, 2.044128], [1.2717, 1.5543, 4.292686], [4.0977, 1.2717, 3.883826], [1.5543, 4.3803, 4.292686], [4.3803, 4.0977, 3.883826], [-0.282576, 0.0, 6.132384], [3.108576, 2.826, 6.132384], [0.0, 0.0, 0.0], [2.826, 2.826, 0.0], [0.0, 0.0, 4.088256], [2.826, 2.826, 4.088256], [2.826, 0.0, 2.044128], [0.0, 2.826, 2.044128], [2.826, 0.0, 6.132384], [0.0, 2.826, 6.132384]]}, "structure_after_relaxing_A": {"symbols": ["O", "O", "O", "O", "O", "O", "O", "O", "O", "O", "O", "O", "Sc", "Sc", "Sc", "Sc", "La", "La", "La", "La"], "cell": [[5.652, 0.0, 0.0], [0.0, 5.652, 0.0], [0.0, 0.0, 8.195259]], "positions": [[1.158103, 1.67205, 7.769536], [3.984103, 1.15395, 0.425723], [1.667897, 4.49805, 7.769536], [4.493897, 3.97995, 0.425723], [0.537649, 0.154077, 2.048815], [2.288351, 2.980077, 2.048815], [1.158103, 1.67205, 4.523353], [3.984103, 1.15395, 3.671907], [1.667897, 4.49805, 4.523353], [4.493897, 3.97995, 3.671907], [5.114351, -0.154077, 6.146444], [3.363649, 2.671923, 6.146444], [-0.0, 0.0, -0.0], [2.826, 2.826, -0.0], [0.0, 0.0, 4.09763], [2.826, 2.826, 4.09763], [2.88535, -0.21777, 2.048815], [-0.05935, 2.60823, 2.048815], [2.76665, 0.21777, 6.146444], [0.05935, 3.04377, 6.146444]]}}, {"material": "KNbO₃", "is_an_ordered_model_of_an_alloy": false, "strains_along_the_cell_vectors_in_the_plane_percent": [0.0, 0.0], "principal_strains_in_the_plane_percent": [0.0, 0.0], "strain_along_the_growth_percent": 0.0, "mean_bonds_A": {"Nb–O": 1.998}, "mean_B_O_B_angles_degrees": {"in the plane": 180.0, "across the plane": 180.0}, "electronic_permittivity_r2scan": 5.73, "share_of_exact_exchange": 0.174, "orbitals_of_the_edges_r2scan": {"valence": {"O 2p": 1.0}, "conduction": {"Nb 4d": 1.0}}, "gap_eV": {"r²SCAN": 1.947, "HSE06": 2.828, "dielectric-dependent hybrid": 2.934, "that hybrid with spin–orbit coupling": 2.889}, "structure_before_relaxing_A": {"symbols": ["O", "O", "O", "O", "O", "O", "O", "O", "O", "O", "O", "O", "Nb", "Nb", "Nb", "Nb", "K", "K", "K", "K"], "cell": [[5.652, 0.0, 0.0], [0.0, 5.652, 0.0], [0.0, 0.0, 7.992]], "positions": [[1.2717, 1.5543, -0.199828], [4.0977, 1.2717, 0.199828], [1.5543, 4.3803, -0.199828], [4.3803, 4.0977, 0.199828], [0.28256, 0.0, 1.998], [2.54344, 2.826, 1.998], [1.2717, 1.5543, 4.195828], [4.0977, 1.2717, 3.796172], [1.5543, 4.3803, 4.195828], [4.3803, 4.0977, 3.796172], [-0.28256, 0.0, 5.994], [3.10856, 2.826, 5.994], [0.0, 0.0, 0.0], [2.826, 2.826, 0.0], [0.0, 0.0, 3.996], [2.826, 2.826, 3.996], [2.826, 0.0, 1.998], [0.0, 2.826, 1.998], [2.826, 0.0, 5.994], [0.0, 2.826, 5.994]]}, "structure_after_relaxing_A": {"symbols": ["O", "O", "O", "O", "O", "O", "O", "O", "O", "O", "O", "O", "Nb", "Nb", "Nb", "Nb", "K", "K", "K", "K"], "cell": [[5.652, 0.0, 0.0], [0.0, 5.652, 0.0], [0.0, 0.0, 7.992261]], "positions": [[1.413109, 1.412932, 7.992041], [4.239109, 1.413068, 0.00022], [1.412891, 4.238932, 7.992041], [4.238891, 4.239068, 0.00022], [-0.000508, -0.000347, 1.998065], [2.826508, 2.825653, 1.998065], [1.413109, 1.412932, 3.99635], [4.239109, 1.413068, 3.99591], [1.412891, 4.238932, 3.99635], [4.238891, 4.239068, 3.99591], [5.652508, 0.000347, 5.994196], [2.825492, 2.826347, 5.994196], [0.0, -0.0, 0.0], [2.826, 2.826, 0.0], [0.0, -0.0, 3.99613], [2.826, 2.826, 3.99613], [2.825328, -0.000307, 1.998065], [0.000672, 2.825693, 1.998065], [2.826672, 0.000307, 5.994196], [-0.000672, 2.826307, 5.994196]]}}], "superlattice": {"thicknesses_A": {"KNbO₃": 22.0, "LaScO₃": 26.6}, "atoms_held": [1, 3, 6, 8, 11, 14, 17, 20, 23, 26, 29, 31, 34, 36, 39, 42, 45, 48, 51, 53, 56, 59, 63, 66, 70, 73, 76, 79, 82, 85, 89, 92, 95, 98, 102, 105, 108, 111, 115, 118], "structure_before_relaxing_A": {"symbols": ["O", "O", "O", "O", "O", "O", "O", "O", "O", "O", "O", "O", "O", "O", "O", "O", "O", "O", "O", "O", "O", "O", "O", "O", "O", "O", "O", "O", "O", "O", "O", "O", "O", "Nb", "Nb", "Nb", "Nb", "Nb", "Nb", "Nb", "Nb", "Nb", "Nb", "Nb", "K", "K", "K", "K", "K", "K", "K", "K", "K", "K", "K", "O", "O", "O", "O", "O", "O", "O", "O", "O", "O", "O", "O", "O", "O", "O", "O", "O", "O", "O", "O", "O", "O", "O", "O", "O", "O", "O", "O", "O", "O", "O", "O", "O", "O", "O", "O", "O", "O", "O", "Sc", "Sc", "Sc", "Sc", "Sc", "Sc", "Sc", "Sc", "Sc", "Sc", "Sc", "Sc", "Sc", "La", "La", "La", "La", "La", "La", "La", "La", "La", "La", "La", "La", "La"], "cell": [[5.652, 0.0, 0.0], [0.0, 5.652, 0.0], [0.0, 0.0, 48.61331]], "positions": [[1.413109, 1.412932, 48.61309], [1.413109, 1.412932, 7.992041], [1.413109, 1.412932, 15.984302], [4.239109, 1.413068, 7.992481], [4.239109, 1.413068, 15.984742], [1.412891, 4.238932, 48.61309], [1.412891, 4.238932, 7.992041], [1.412891, 4.238932, 15.984302], [4.238891, 4.239068, 7.992481], [4.238891, 4.239068, 15.984742], [5.651492, 5.651653, 1.998065], [5.651492, 5.651653, 9.990326], [5.651492, 5.651653, 17.982587], [2.826508, 2.825653, 1.998065], [2.826508, 2.825653, 9.990326], [2.826508, 2.825653, 17.982587], [1.413109, 1.412932, 3.99635], [1.413109, 1.412932, 11.988611], [1.413109, 1.412932, 19.980872], [4.239109, 1.413068, 3.99591], [4.239109, 1.413068, 11.988171], [4.239109, 1.413068, 19.980432], [1.412891, 4.238932, 3.99635], [1.412891, 4.238932, 11.988611], [1.412891, 4.238932, 19.980872], [4.238891, 4.239068, 3.99591], [4.238891, 4.239068, 11.988171], [4.238891, 4.239068, 19.980432], [0.000508, 0.000347, 5.994196], [0.000508, 0.000347, 13.986457], [2.825492, 2.826347, 5.994196], [2.825492, 2.826347, 13.986457], [2.825492, 2.826347, 21.978718], [-0.0, -0.0, 0.0], [-0.0, -0.0, 7.992261], [-0.0, -0.0, 15.984522], [2.826, 2.826, 7.992261], [2.826, 2.826, 15.984522], [-0.0, -0.0, 3.99613], [-0.0, -0.0, 11.988391], [-0.0, -0.0, 19.980652], [2.826, 2.826, 3.99613], [2.826, 2.826, 11.988391], [2.826, 2.826, 19.980652], [2.825328, 5.651693, 1.998065], [2.825328, 5.651693, 9.990326], [2.825328, 5.651693, 17.982587], [0.000672, 2.825693, 1.998065], [0.000672, 2.825693, 9.990326], [0.000672, 2.825693, 17.982587], [2.826672, 0.000307, 5.994196], [2.826672, 0.000307, 13.986457], [5.651328, 2.826307, 5.994196], [5.651328, 2.826307, 13.986457], [5.651328, 2.826307, 21.978718], [1.158103, 1.67205, 23.601809], [1.158103, 1.67205, 31.797068], [1.158103, 1.67205, 39.992327], [3.984103, 1.15395, 24.453255], [3.984103, 1.15395, 32.648514], [3.984103, 1.15395, 40.843773], [3.984103, 1.15395, 0.425723], [1.667897, 4.49805, 23.601809], [1.667897, 4.49805, 31.797068], [1.667897, 4.49805, 39.992327], [4.493897, 3.97995, 24.453255], [4.493897, 3.97995, 32.648514], [4.493897, 3.97995, 40.843773], [4.493897, 3.97995, 0.425723], [0.537649, 0.154077, 26.076347], [0.537649, 0.154077, 34.271606], [0.537649, 0.154077, 42.466865], [2.288351, 2.980077, 26.076347], [2.288351, 2.980077, 34.271606], [2.288351, 2.980077, 42.466865], [1.158103, 1.67205, 28.550885], [1.158103, 1.67205, 36.746144], [1.158103, 1.67205, 44.941403], [3.984103, 1.15395, 27.699439], [3.984103, 1.15395, 35.894698], [3.984103, 1.15395, 44.089957], [1.667897, 4.49805, 28.550885], [1.667897, 4.49805, 36.746144], [1.667897, 4.49805, 44.941403], [4.493897, 3.97995, 27.699439], [4.493897, 3.97995, 35.894698], [4.493897, 3.97995, 44.089957], [5.114351, 5.497923, 21.978717], [5.114351, 5.497923, 30.173976], [5.114351, 5.497923, 38.369235], [5.114351, 5.497923, 46.564494], [3.363649, 2.671923, 30.173976], [3.363649, 2.671923, 38.369235], [3.363649, 2.671923, 46.564494], [-0.0, -0.0, 24.027532], [-0.0, -0.0, 32.222791], [-0.0, -0.0, 40.41805], [2.826, 2.826, 24.027532], [2.826, 2.826, 32.222791], [2.826, 2.826, 40.41805], [2.826, 2.826, -0.0], [-0.0, -0.0, 28.125162], [-0.0, -0.0, 36.320421], [-0.0, -0.0, 44.51568], [2.826, 2.826, 28.125162], [2.826, 2.826, 36.320421], [2.826, 2.826, 44.51568], [2.88535, 5.43423, 26.076347], [2.88535, 5.43423, 34.271606], [2.88535, 5.43423, 42.466865], [5.59265, 2.60823, 26.076347], [5.59265, 2.60823, 34.271606], [5.59265, 2.60823, 42.466865], [2.76665, 0.21777, 21.978717], [2.76665, 0.21777, 30.173976], [2.76665, 0.21777, 38.369235], [2.76665, 0.21777, 46.564494], [0.05935, 3.04377, 30.173976], [0.05935, 3.04377, 38.369235], [0.05935, 3.04377, 46.564494]]}, "structure_after_relaxing_A": {"symbols": ["O", "O", "O", "O", "O", "O", "O", "O", "O", "O", "O", "O", "O", "O", "O", "O", "O", "O", "O", "O", "O", "O", "O", "O", "O", "O", "O", "O", "O", "O", "O", "O", "O", "Nb", "Nb", "Nb", "Nb", "Nb", "Nb", "Nb", "Nb", "Nb", "Nb", "Nb", "K", "K", "K", "K", "K", "K", "K", "K", "K", "K", "K", "O", "O", "O", "O", "O", "O", "O", "O", "O", "O", "O", "O", "O", "O", "O", "O", "O", "O", "O", "O", "O", "O", "O", "O", "O", "O", "O", "O", "O", "O", "O", "O", "O", "O", "O", "O", "O", "O", "O", "Sc", "Sc", "Sc", "Sc", "Sc", "Sc", "Sc", "Sc", "Sc", "Sc", "Sc", "Sc", "Sc", "La", "La", "La", "La", "La", "La", "La", "La", "La", "La", "La", "La", "La"], "cell": [[5.652, 0.0, 0.0], [0.0, 5.652, 0.0], [0.0, 0.0, 48.61331]], "positions": [[1.274915, 1.472797, 48.162929], [1.413109, 1.412932, 7.992041], [1.371552, 1.41578, 15.964722], [4.239109, 1.413068, 7.992481], [4.200661, 1.418728, 16.005779], [1.47376, 4.393584, 48.154654], [1.412891, 4.238932, 7.992041], [1.373119, 4.240583, 15.96477], [4.238891, 4.239068, 7.992481], [4.196135, 4.241303, 16.008093], [5.78847, 5.66367, 1.942442], [5.651492, 5.651653, 9.990326], [5.699111, 5.645029, 17.984005], [2.70714, 2.832818, 2.065442], [2.826508, 2.825653, 9.990326], [2.728689, 2.815484, 17.978119], [1.382078, 1.401923, 4.038844], [1.413109, 1.412932, 11.988611], [1.42702, 1.370381, 20.141913], [4.224571, 1.407345, 3.958909], [4.239109, 1.413068, 11.988171], [4.20067, 1.37015, 19.874314], [1.376291, 4.247072, 4.037436], [1.412891, 4.238932, 11.988611], [1.471167, 4.291674, 20.140808], [4.222621, 4.249695, 3.959415], [4.238891, 4.239068, 11.988171], [4.252815, 4.21556, 19.878382], [-0.025858, 0.000961, 5.994063], [0.000508, 0.000347, 13.986457], [2.827661, 2.826989, 6.015569], [2.825492, 2.826347, 13.986457], [3.043872, 2.729004, 21.886367], [-0.049773, 0.024068, 0.030691], [0.0, 0.0, 7.992261], [0.11587, 0.004755, 15.9819], [2.826, 2.826, 7.992261], [2.931375, 2.830917, 15.98366], [0.125587, -5e-05, 4.045853], [0.0, 0.0, 11.988391], [-0.033346, 0.125731, 19.992435], [2.944661, 2.82592, 3.952325], [2.826, 2.826, 11.988391], [2.845884, 2.968967, 19.985424], [2.868821, 5.645817, 2.009513], [2.825328, 5.651693, 9.990326], [2.839442, 5.687309, 17.953756], [0.017233, 2.822834, 2.008243], [0.000672, 2.825693, 9.990326], [0.02258, 2.858135, 17.966498], [2.859821, 0.000249, 6.008066], [2.826672, 0.000307, 13.986457], [5.67619, 2.826356, 6.010664], [5.651328, 2.826307, 13.986457], [5.678978, 2.924934, 22.057706], [1.318741, 1.541081, 23.767387], [1.158103, 1.67205, 31.797068], [1.156513, 1.672108, 39.992107], [4.040983, 1.147437, 24.308039], [3.984103, 1.15395, 32.648514], [3.982502, 1.155117, 40.843223], [4.173475, 1.273733, -0.001154], [1.798168, 4.554748, 23.713986], [1.667897, 4.49805, 31.797068], [1.666265, 4.498982, 39.991072], [4.493306, 4.005049, 24.503878], [4.493897, 3.97995, 32.648514], [4.491209, 3.981421, 40.844697], [4.413337, 4.152931, 0.000405], [0.525566, 0.12266, 26.097614], [0.537649, 0.154077, 34.271606], [0.526008, 0.152462, 42.451689], [2.316235, 2.978783, 26.091082], [2.288351, 2.980077, 34.271606], [2.290815, 2.979819, 42.449415], [1.172878, 1.668956, 28.549975], [1.158103, 1.67205, 36.746144], [1.109966, 1.706926, 44.883593], [3.999462, 1.157195, 27.68279], [3.984103, 1.15395, 35.894698], [3.948134, 1.116897, 44.121334], [1.679243, 4.4953, 28.559774], [1.667897, 4.49805, 36.746144], [1.705975, 4.538316, 44.879306], [4.517209, 3.966965, 27.713209], [4.493897, 3.97995, 35.894698], [4.522876, 3.942742, 44.132295], [5.326815, 5.622348, 21.904306], [5.116234, 5.499878, 30.178011], [5.114351, 5.497923, 38.369235], [5.21419, 5.558027, 46.530168], [3.371556, 2.668344, 30.178804], [3.363649, 2.671923, 38.369235], [3.261264, 2.708535, 46.516341], [0.071791, -0.043381, 24.063402], [0.0, 0.0, 32.222791], [-0.004968, 5e-06, 40.407358], [2.823333, 2.830291, 24.072597], [2.826, 2.826, 32.222791], [2.826606, 2.825908, 40.408019], [2.826264, 2.864969, -0.020226], [0.007255, -0.004406, 28.130144], [0.0, 0.0, 36.320421], [0.015214, -0.007665, 44.486776], [2.845337, 2.830824, 28.132351], [2.826, 2.826, 36.320421], [2.799049, 2.819395, 44.492138], [2.902516, 5.453493, 26.044713], [2.88535, 5.43423, 34.271606], [2.876488, 5.429034, 42.45822], [5.619882, 2.604873, 26.070733], [5.59265, 2.60823, 34.271606], [5.592646, 2.603129, 42.461555], [2.803798, 0.23156, 22.156941], [2.769096, 0.218275, 30.173811], [2.76665, 0.21777, 38.369235], [2.801832, 0.176952, 46.536368], [0.067145, 3.043717, 30.166013], [0.05935, 3.04377, 38.369235], [-0.015489, 2.987539, 46.546355]]}}, "run_times": ["r²SCAN relaxation of a strained layer in the DFT code, 4 runs (20 atoms): 16 to 48 s each on 16 vCPUs (AMD EPYC, Intel Xeon).", "r²SCAN bands and permittivity of a strained layer in the DFT code, 2 runs (20 atoms): 78 to 100 s each on 16 vCPUs (Intel Xeon).", "r²SCAN, HSE06, dielectric-dependent hybrid and spin–orbit levels of a strained layer in the DFT code, 2 runs (20 atoms): 92 to 157 s each on 16 vCPUs (AMD EPYC).", "r²SCAN relaxation of the superlattice (120 atoms): 252 s on 16 vCPUs (AMD EPYC)."]}